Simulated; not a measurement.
{"formula": "CsTi3Bi5", "space_group": "P6/mmm", "property": "electric field gradients and quadrupole couplings", "method": {"name": "r²SCAN+rVV10", "program": "dft", "known_error": "In our tests on 74 crystals, 83 quadrupole couplings of various elements lay typically 10% from the measured ones, and within 25% four times in five, though small ones can be far off."}, "notes": ["The gradients are for atoms at rest. Vzz is the tensor's principal value of largest size. A coupling is the size of eQVzz/h, for the isotope's tabulated quadrupole moment Q (Stone, IAEA, INDC(NDS)-0833, 2021, and for Bi arXiv:2503.19488). A site's number counts its element's sites in the structure's order. The gradients are calculated with harder PAW data than usual, which can change the gradients at elements other than Bi by about a tenth.", "Spin–orbit coupling is left out, which can move the gradients at and beside Bi. In our tests it moved some heavy elements' by next to nothing, and Bi's in Bi₂Se₃ by over half."], "caution": "Some of these results are doubtful; see the notes after them.", "values": {"sites": {"Cs": {"Vzz_1e21_V_per_m2": 2.13, "asymmetry": 0.0, "isotope": "133Cs", "quadrupole_coupling_size_MHz": 0.176, "highest_NQR_line_MHz": 0.038}, "Ti": {"Vzz_1e21_V_per_m2": -6.02, "asymmetry": 0.32, "isotope": "49Ti", "quadrupole_coupling_size_MHz": 36.0, "highest_NQR_line_MHz": 7.63}, "Bi1": {"Vzz_1e21_V_per_m2": 92.9, "asymmetry": 0.0, "Vzz_axis": "along c", "isotope": "209Bi", "quadrupole_coupling_size_MHz": 948, "highest_NQR_line_MHz": 158}, "Bi2": {"Vzz_1e21_V_per_m2": -79.9, "asymmetry": 0.0, "Vzz_axis": "along c", "isotope": "209Bi", "quadrupole_coupling_size_MHz": 815, "highest_NQR_line_MHz": 136}}}, "structure": {"cell": {"a": 5.782, "c": 9.396}, "sites": [["Cs", "1a", 0, 0, 0], ["Ti", "3g", 0.5, 0, 0.5], ["Bi", "1b", 0, 0, 0.5], ["Bi", "4h", "1/3", "2/3", 0.2419]], "relaxed_in": "r²SCAN+rVV10", "starting_structure": "a calculated one from the Open Quantum Materials Database"}, "ground_state": {"method": "r²SCAN+rVV10", "program": "dft", "energy_above_hull_meV_per_atom": 0, "magnetic_order": "none"}, "notes_on_the_results": {"notes": ["By Löwdin's projections, Bi1's p orbital along the axis of Vzz holds 1.01 electrons, and the two across it 1.32 each on average; Bi2's p orbital along the axis of Vzz holds 1.35 electrons, and the two across it 1.03 each on average. These counts move charge from anions to cations, so they compare only between sites with like neighbours, and to about 0.03 electron. In our tests such counts followed large changes of a gradient, but not always those of about 10%.", "At Cs and Ti, a coarser mesh of k-points may change the gradient by up to a quarter, or by 0.04 × 10²¹ V/m² where it is small."]}, "run_times": {"this_property": ["r²SCAN+rVV10 single point with electric field gradients, 2 runs (9 atoms, 800 eV cutoff): 14 s (847 k-points) and 28 s (1,764 k-points) on 16 vCPUs (AMD EPYC).", "r²SCAN+rVV10 single point (9 atoms, 486 k-points): 18 s on 4 vCPUs (AMD EPYC).", "Together these used 12 vCPU-minutes."]}}